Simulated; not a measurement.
{"formula": "Li4PbGeO6", "space_group": "C2", "property": "spin–orbit splittings at the band edges", "method": {"name": "r²SCAN with spin–orbit coupling", "program": "dft", "known_error": "In our tests on 11 semiconductors with no atom heavier than tellurium, r²SCAN's split-off energies were typically 5% under the measured ones (in Carrier and Wei, arXiv:cond-mat/0403409), while its gaps are usually too narrow, and its spin splittings have had only one test against measurement (Sakano et al., arXiv:1205.3005)."}, "notes": ["The bands, and so the gap, were made self-consistent with spin–orbit coupling, with no atom moved.", "Coordinates of k are in the reciprocal axes of the conventional cell.", "The remaining notes are on the crystal's structure and ground state.", "The gap in r²SCAN is typically 20 to 30% too narrow, by our tests."], "values": {"r²SCAN_gap_without_the_coupling_eV": 2.85, "r²SCAN_gap_with_the_coupling_eV": 2.85, "valence_top_at": "near k = (0.43, 0, −0.6)", "conduction_bottom_at": "Γ", "valence_spin_splitting_meV": 20, "conduction_spin_splitting_meV": 0, "conduction_spin_splitting_coefficient_α_eV_Å": "under 0.05"}, "structure": {"cell": {"a": 5.214, "b": 9.195, "c": 5.137, "beta": 108.38}, "sites": [["Li", "2a", 0, 0, 0], ["Li", "2a", 0, 0.2935, 0], ["Li", "2a", 0, 0.6214, 0], ["Li", "2b", 0, 0.4724, 0.5], ["Pb", "2b", 0, 0.8069, 0.5], ["Ge", "2b", 0, 0.1384, 0.5], ["O", "4c", 0.228, 0.1393, 0.2725], ["O", "4c", 0.2191, 0.9893, 0.7319], ["O", "4c", 0.2225, 0.2836, 0.7317]], "relaxed_in": "r²SCAN", "starting_structure": "a calculated one from the Open Quantum Materials Database"}, "ground_state": {"method": "r²SCAN", "program": "dft", "energy_above_hull_meV_per_atom": 24, "magnetic_order": "none"}, "notes_on_the_results": {"notes": ["Without the coupling, neither edge is a threefold level that lies clear of the other bands, so no split-off energy is given.", "Spins at the valence edge: the band's two branches lie 20 meV apart, with their spins roughly along [2 0 1]. The edge is a valley away from the k-points at which time reversal makes them meet, so it has no linear coefficient.", "Spins at the conduction edge: the band's two branches lie within 1 meV of each other. Near Γ they have no splitting that is linear in k, or one with a coefficient under 0.05 eV Å. The fit gives about 0.005, which is too small to be resolved here."]}, "run_times": {"this_property": ["r²SCAN+SOC single point with band energies (12 atoms, 80 k-points, with a search for the band edges over many further k-points): 18 s on 16 vCPUs (Intel Xeon)."]}}